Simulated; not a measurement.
{"title": "The residual resistivity of WC (WC type) with H on sites of C, 2.9 for each 100 of all its sites, which is 6% of its C sites", "composition, at.%": {"W": 50.0, "C": 47.1, "H": 2.9}, "the perfect crystal": "WC (WC type), P-6m2 (187)", "series": ["The residual resistivity of WC (WC type) with H on sites of C", "The residual resistivity of WC (WC type) with defects, about 3 for each 100 of all the crystal's sites", "The residual resistivity of carbides with H on sites of C, about 3 for each 100 of all the crystal's sites"], "method": "The Kubo–Greenwood formula, summed by our own script on the levels and velocities of plane-wave PAW DFT in VASP 6.6.1, in r²SCAN, PBEsol and LDA, all on structures that PBEsol relaxed at 520 eV on 2×2×2 k-points. Each method has one self-consistent run on each cell, on 8 other inequivalent k-points, at 400 eV, with a Gaussian smearing of 0.1 eV and the PBE PAW datasets H, C and W. The runs have no spin, and no moments were tried. A periodic cell conducts perfectly by itself, so each one's conductivity, as a mean over directions, was summed with an added scattering rate η of 0.1 to 0.5 eV (a Lorentzian's half width), and fitted to 1/(ρ + aη) + cη. The result is the cells' mean ρ, and the extrapolation is our own. The atoms are at rest, so it leaves out phonons, as well as grain boundaries, surfaces, spin–orbit coupling and localisation beyond the cell.", "structures found by": "Three supercells of different shapes each had 102 W and 102 C sites. In each, 6 random C atoms were replaced by H. Each cell was shaken and relaxed on the learned potential PET-MAD, and PBEsol then relaxed its atoms and its cell. The disorder is frozen in, and wasn't annealed. We didn't calculate whether the crystal would hold so much, or would hold it in this form, so a real film may instead have other defects, clusters or a second phase.", "our tests": "We compared about 680 of our results with about 3 defects for each 100 sites, in PBEsol, with the dilute limit by another method and program, which they needn't match exactly. In hosts with ample carriers, about 530 defects with no spin gave a median of 0.99 times that limit, with four fifths between 0.78 and 1.22 times, and all between 0.3 and 2.5. Another 70 weak scatterers, whose limit is under 5 µΩ·cm, gave 0.8 to 2.3 times, and 34 that were run with spin 0.2 to 1.9. In semimetals and other hosts with few carriers, 46 gave 0.1 to 3.3 times. That leaves out the cases that we call unresolved and ten whose guests lay in another place, and no larger amount was compared. The functionals share these errors, so their spread is no bound on them.", "lab check": "This method narrowly passed its lab check on crystals. r²SCAN (or PBEsol, for three with moments) was off by a factor of 1.32 on average, where our limit for passing is 1.35, against the measured residual resistivities of 21 crystals with 2 to 26% of vacancies or solutes. It gave 0.6 to 1.3 times the measured value, but 3.5 times for one nitride whose perfect crystal is unstable. It put in the right order all ten pairs that differ only in amount, and whose measured values differ by over 20%. None had interstitials or exchanged atoms, and none was of NiAl, TiN, Ru, Mo, Rh or Ir.", "doubts": ["Some of these results are doubtful; see the notes after them."], "results": {"r²SCAN": {"the residual resistivity, in µΩ·cm": 65.8, "the same from each cell alone, µΩ·cm": [51.6, 66.0, 79.7], "the same from η of 0.2 to 0.6 eV, µΩ·cm": 98.8, "the same for the perfect crystal, which should give zero, µΩ·cm": 1.4, "states at the Fermi level, per eV and atom": 0.23, "the perfect crystal's states there": 0.12}, "PBEsol": {"the residual resistivity, in µΩ·cm": 71.1, "the same from each cell alone, µΩ·cm": [57.3, 65.0, 91.0], "the same from η of 0.2 to 0.6 eV, µΩ·cm": 104, "the same for the perfect crystal, which should give zero, µΩ·cm": 1.1, "states at the Fermi level, per eV and atom": 0.25, "the perfect crystal's states there": 0.15}, "LDA": {"the residual resistivity, in µΩ·cm": 67.8, "the same from each cell alone, µΩ·cm": [57.4, 59.5, 86.4], "the same from η of 0.2 to 0.6 eV, µΩ·cm": 99.6, "the same for the perfect crystal, which should give zero, µΩ·cm": 0.9, "states at the Fermi level, per eV and atom": 0.25, "the perfect crystal's states there": 0.16}}, "the methods' range, as % of their mean": 8, "the resistivity over the number of defects for each 100 of all the sites, µΩ·cm": {"r²SCAN": 22, "PBEsol": 24, "LDA": 23}, "each element's rough share of the states at the Fermi level within the atoms' spheres, in r²SCAN, %": {"W": 94, "C": 6, "H": 0}, "the relaxed cells, in PBEsol": {"density, g/cm³": 15.8, "the perfect crystal's density, g/cm³": 15.8, "swelling over the perfect crystal with as many sites, % by volume (unsure by 0.5 points or more)": -0.2, "the largest principal strain of any cell against the perfect crystal, at equal volumes, % (unsure by up to 2 points)": 0.4, "rms move of the atoms from their sites, Å": 0.03, "shortest and typical distance from an atom of the first element to the nearest of the second, Å": {"H–H": [3.87, 5.15], "H–C": [2.63, 2.74], "H–W": [2.0, 2.1], "C–C": [2.82, 2.83], "C–W": [2.16, 2.18], "W–W": [2.79, 2.82]}}, "the first cell": {"vectors, Å": [[8.672, -0.001, -8.505], [5.78, 10.024, 5.67], [7.225, -7.516, 8.501]], "atoms, Å": [["H", 17.3, -3.33, 1.49], ["H", 11.42, -3.46, 1.3], ["H", 7.26, 4.12, -1.34], ["H", 12.89, -0.75, -1.32], ["H", 20.26, 1.66, 4.18], ["H", 14.43, 6.41, 4.25], ["C", 15.92, -5.82, 1.41], ["C", 14.44, -3.33, -1.44], ["C", 4.33, -0.84, 4.25], ["C", 10.12, -5.84, 7.08], ["C", 2.87, 1.7, 1.41], ["C", 11.54, 1.67, -4.25], ["C", 8.67, -3.33, 4.24], ["C", 8.67, -3.34, 7.08], ["C", 7.22, -0.83, 1.42], ["C", 7.22, -0.83, 4.25], ["C", 7.19, -0.84, 7.08], ["C", 13.01, -5.84, 4.25], ["C", 5.79, 1.69, -1.41], ["C", 5.77, 1.68, 1.42], ["C", 5.77, 1.67, 4.25], ["C", 14.44, 1.64, -1.42], ["C", 4.3, 4.19, 1.42], ["C", 4.33, 4.18, 4.26], ["C", 18.82, -0.82, 4.26], ["C", 11.57, -3.33, 4.23], ["C", 11.59, -3.32, 7.08], ["C", 10.12, -0.83, -1.42], ["C", 10.11, -0.85, 1.42], ["C", 10.11, -0.83, 4.25], ["C", 10.12, -0.84, 7.08], ["C", 10.11, -0.86, 9.92], ["C", 8.67, 1.67, -4.25], ["C", 8.65, 1.69, -1.41], ["C", 8.66, 1.67, 1.43], ["C", 8.67, 1.67, 4.25], ["C", 8.67, 1.66, 7.09], ["C", 17.34, 1.67, 1.41], ["C", 7.22, 4.18, 1.42], ["C", 7.22, 4.18, 4.26], ["C", 7.22, 4.17, 7.09], ["C", 13.0, -0.84, 9.92], ["C", 5.76, 6.7, 4.26], ["C", 14.45, 6.68, -1.41], ["C", 14.46, -3.33, 1.41], ["C", 14.46, -3.34, 4.27], ["C", 12.99, -0.86, 1.41], ["C", 13.01, -0.84, 4.25], ["C", 13.02, -0.86, 7.08], ["C", 11.55, 1.65, -1.41], ["C", 11.55, 1.67, 1.43], ["C", 11.56, 1.67, 4.26], ["C", 11.56, 1.67, 7.08], ["C", 11.56, 1.67, 9.92], ["C", 10.12, 4.19, -4.25], ["C", 10.09, 4.18, -1.41], ["C", 10.12, 4.19, 1.43], ["C", 10.12, 4.18, 4.25], ["C", 10.12, 4.18, 7.08], ["C", 10.11, 4.17, 9.91], ["C", 15.9, -0.85, 7.09], ["C", 8.68, 6.69, 1.43], ["C", 8.67, 6.69, 4.25], ["C", 8.67, 6.69, 7.08], ["C", 11.57, -3.35, -4.27], ["C", 7.21, 9.2, 4.25], ["C", 1.45, -0.82, 1.42], ["C", 15.91, -0.86, 1.41], ["C", 15.91, -0.83, 4.25], ["C", 14.45, 1.65, 1.42], ["C", 14.46, 1.67, 4.25], ["C", 14.46, 1.67, 7.09], ["C", 14.46, 1.67, 9.92], ["C", 13.0, 4.17, -1.41], ["C", 13.01, 4.16, 1.42], ["C", 13.02, 4.18, 4.25], ["C", 13.02, 4.17, 7.09], ["C", 13.02, 4.18, 9.91], ["C", 7.22, -5.87, 7.08], ["C", 11.57, 6.68, -1.41], ["C", 11.57, 6.69, 1.42], ["C", 11.6, 6.69, 4.26], ["C", 5.78, -3.34, 1.41], ["C", 5.78, -3.35, 4.24], ["C", 10.12, 9.19, 1.42], ["C", 4.34, -0.83, -1.42], ["C", 4.33, -0.83, 1.41], ["C", 17.37, 1.67, 4.25], ["C", 17.34, 1.67, 7.09], ["C", 15.9, 4.17, 1.41], ["C", 15.9, 4.18, 4.24], ["C", 15.92, 4.19, 7.08], ["C", 10.13, -5.84, 4.25], ["C", 14.46, 6.68, 1.43], ["C", 8.7, -3.33, 1.4], ["C", 13.01, 9.19, -1.42], ["C", 7.22, -0.84, -4.25], ["C", 7.24, -0.84, -1.42], ["C", 18.79, 4.16, 4.24], ["C", 12.99, -5.82, 1.41], ["C", 11.55, -3.32, -1.43], ["C", 10.13, -0.83, -4.26], ["W", 8.68, 0.01, -8.48], ["W", 5.78, -5.02, 5.65], ["W", 4.34, -2.5, 2.82], ["W", 10.12, -7.51, 5.67], ["W", 2.89, 0.01, -0.01], ["W", 2.89, 0.01, 2.82], ["W", 8.69, -5.0, 2.83], ["W", 8.67, -5.0, 5.66], ["W", 8.67, -5.01, 8.46], ["W", 7.24, -2.49, 0.02], ["W", 7.23, -2.5, 2.82], ["W", 7.22, -2.5, 5.66], ["W", 5.79, 0.0, -5.66], ["W", 5.78, 0.0, -2.83], ["W", 5.78, 0.01, 0.0], ["W", 5.77, 0.0, 2.83], ["W", 5.78, 0.0, 5.64], ["W", 4.33, 2.53, 0.0], ["W", 4.32, 2.52, 2.84], ["W", 11.56, 5.02, -5.63], ["W", 11.55, -5.0, -0.04], ["W", 11.56, -5.01, 2.84], ["W", 11.57, -5.0, 5.66], ["W", 10.14, -2.48, -2.87], ["W", 10.11, -2.48, -0.02], ["W", 10.11, -2.49, 2.85], ["W", 10.12, -2.5, 5.66], ["W", 10.11, -2.5, 8.47], ["W", 8.67, 0.0, -5.67], ["W", 8.67, 0.0, -2.83], ["W", 8.67, 0.0, 0.0], ["W", 8.67, 0.0, 2.84], ["W", 8.67, 0.0, 5.66], ["W", 8.67, -0.01, 8.49], ["W", 7.23, 2.5, -2.85], ["W", 7.22, 2.5, 0.03], ["W", 7.22, 2.51, 2.85], ["W", 7.22, 2.5, 5.68], ["W", 5.77, 5.02, 0.04], ["W", 5.78, 5.01, 2.85], ["W", 5.78, 5.01, 5.67], ["W", 14.45, -5.01, -0.01], ["W", 14.45, -5.0, 2.83], ["W", 13.01, -2.52, -2.87], ["W", 13.0, -2.49, -0.03], ["W", 13.03, -2.5, 2.85], ["W", 13.0, -2.5, 5.64], ["W", 11.56, 0.01, -2.85], ["W", 11.54, 0.0, 0.03], ["W", 11.56, -0.01, 2.84], ["W", 11.56, 0.0, 5.67], ["W", 11.56, 0.0, 8.5], ["W", 11.56, 0.0, 11.3], ["W", 10.11, 2.5, -5.64], ["W", 10.1, 2.52, -2.82], ["W", 10.1, 2.51, 0.01], ["W", 10.11, 2.51, 2.84], ["W", 10.12, 2.51, 5.67], ["W", 10.12, 2.5, 8.49], ["W", 15.91, -2.49, 5.65], ["W", 8.67, 5.02, 0.04], ["W", 8.67, 5.02, 2.85], ["W", 8.67, 5.02, 5.67], ["W", 8.67, 5.01, 8.49], ["W", 7.22, 7.53, 2.84], ["W", 7.22, 7.53, 5.67], ["W", 15.89, -2.5, -0.04], ["W", 15.9, -2.5, 2.86], ["W", 14.45, -0.01, 0.03], ["W", 14.45, -0.01, 2.83], ["W", 14.46, -0.01, 5.67], ["W", 14.45, -0.01, 8.5], ["W", 13.0, 2.49, -2.82], ["W", 13.0, 2.49, 0.01], ["W", 13.01, 2.5, 2.84], ["W", 13.01, 2.5, 5.67], ["W", 13.01, 2.5, 8.49], ["W", 13.01, 2.51, 11.3], ["W", 11.56, 5.01, -2.82], ["W", 11.56, 5.01, 0.01], ["W", 11.58, 5.02, 2.84], ["W", 11.58, 5.02, 5.67], ["W", 11.57, 5.01, 8.49], ["W", 10.12, 7.52, 0.01], ["W", 10.12, 7.52, 2.84], ["W", 10.12, 7.52, 5.66], ["W", 17.36, 0.0, 2.83], ["W", 17.36, 0.01, 5.68], ["W", 15.89, 2.49, 0.0], ["W", 15.9, 2.5, 2.83], ["W", 15.9, 2.5, 5.67], ["W", 15.9, 2.51, 8.5], ["W", 14.45, 5.01, 0.0], ["W", 14.46, 4.99, 2.81], ["W", 14.46, 5.0, 5.68], ["W", 13.01, 7.52, -2.81], ["W", 13.02, 7.52, 0.0], ["W", 13.02, 7.52, 2.82], ["W", 18.78, 2.51, 2.8], ["W", 18.78, 2.52, 5.7], ["W", 17.34, 5.02, 2.82], ["W", 15.9, 7.52, -0.01]]}, "notes_on_the_results": {"doubts": ["In r²SCAN, PBEsol and LDA a higher range of η moves the value by over 20%."]}, "run_times": ["relaxations with the learned potential PET-MAD, and not DFT, 4 runs (204 atoms): 20 to 109 s each on 4 vCPUs (AMD EPYC, Intel Xeon).", "PBEsol relaxation, in VASP, 7 runs (204 atoms): 679 to 3,636 s each on 32 vCPUs (AMD EPYC, Intel Xeon).", "r²SCAN single point with optical matrix elements, in VASP, 6 runs (204 atoms): 1,174 to 1,689 s each on 32 vCPUs (AMD EPYC, Intel Xeon).", "PBEsol single point with optical matrix elements, in VASP, 6 runs (204 atoms): 882 to 1,557 s each on 32 vCPUs (AMD EPYC).", "LDA single point with optical matrix elements, in VASP, 6 runs (204 atoms): 912 to 1,361 s each on 32 vCPUs (AMD EPYC, Intel Xeon)."]}